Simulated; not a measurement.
{"fragment": "HMe-amd", "formula": "C4H10N2", "abbreviations": {"HMe-amd": "N,N'-dimethylacetamidine, C4H10N2"}, "face": "NiSi₂(111)", "about": "Part of a network of reactions for the thermal atomic layer deposition of NiSi2 on itself. The slab was cut from the crystal at rev-vdW-DF2's lattice (a = 5.437 Å), and is 10.9 Å thick, with its lowest 50% of atoms held and Si outermost. In rev-vdW-DF2 it had the lowest surface energy of 18 endings of 9 low-index faces that aren't polar, each in its smallest cell, at chemical potentials midway between those of the film's equilibria with its two neighbouring solids. In rev-vdW-DF2's tests of this slab with Cl, CO and an adatom, a finer k-mesh than the energies' moved an energy of adsorption by up to 0.02 eV (2.5%), a wider cell (where the site was the same) by 0.009 eV (1.1%), and more held layers by 0.01 eV (1.2%), where the percentages are of those energies' mean size.", "method": "Plane-wave PAW DFT. rev-vdW-DF2 made the structures and vibrations, from starts that learned potentials proposed, and r²SCAN+rVV10, optB88-vdW and RPBE are single points on those structures. optB88-vdW is close kin to rev-vdW-DF2, so their agreement shows little, and RPBE has no dispersion, so it binds large fragments too weakly. A star marks what is adsorbed. Each fragment is alone in its cell on a clean face, where a film that grows is crowded and rough. Energies are electronic, with no zero-point energy unless they say so. The slab is Ni36Si72, with its lowest 54 atoms held, in a cell of 1.15 nm² by 30 Å, with a dipole correction. Its k-mesh is 2×2 shifted for structures and 3×3 shifted for energies, which are extrapolated from a Gaussian smearing of 0.2 eV. Each energy had a search for lower electronic states. rev-vdW-DF2's also tested for a magnet, and the other methods have spin only where it found one. Free molecules and solids were relaxed in rev-vdW-DF2 too, in cells and meshes of their own, and each method has one cutoff for them and the slab. Atoms count as bonded within 1.22 times the sum of their covalent radii plus 0.1 Å, and hollows of different stacking aren't told apart. Wavenumbers are with the slab held still, so by the reduced mass the stretch of a bond to one of its atoms is too low, by up to about half where that atom is much the lighter.", "search": "The learned potential PET-MAD relaxed 112 starts, which were made by docking it at random sites. It then tried 96 changes to the lowest. Another learned potential relaxed 144 more starts. DFT relaxed 3 of the proposed structures.", "known_errors": ["Against 9 binding energies of H, O and small molecules on Ru, Rh and Ir, derived from measurements, the mean absolute error was 0.33 eV (29% of the mean size) in rev-vdW-DF2, 0.49 (43%) in r²SCAN+rVV10, 0.33 (29%) in optB88-vdW and 0.29 (25%) in RPBE. In rev-vdW-DF2, all of them were too strong. RPBE's error is mostly that of NH₃ and two alkanes, which it binds too weakly or not at all. In rev-vdW-DF2, 7 differences between them of over 0.2 eV (0.61 on average) were 25% off, and 100% had the right sign. So rev-vdW-DF2 missed our pass mark (0.2 eV and 25%, with differences under 50% off and 85% right in sign). Trends between faces are barely tested. No measured case had a halogen, a precursor or a large ligand, or was on Mo or a compound.", "A random 75 early fragments were searched again, about three times as hard and from another seed. In rev-vdW-DF2 that found a state over 0.1 eV lower (3% of a mean formation energy) in 6 of them, by at most 0.8 eV. The larger ones among them had had about 50 to 65 starts on PET-MAD, where later ones have 112."], "adsorption_energy_eV": {"reaction": "HMe-amd(g) → HMe-amd*", "rev-vdW-DF2": -1.44, "r²SCAN+rVV10": -1.63, "optB88-vdW": -1.49, "RPBE": -0.43, "range": "1.20 eV, 96% of their mean size (0.19 eV without RPBE)", "signs": "agree"}, "formation_energy_eV": {"reaction": "4 CH4(g) + 2 NH3(g) → HMe-amd* + 6 H2(g)", "rev-vdW-DF2": 3.1, "r²SCAN+rVV10": 3.51, "optB88-vdW": 3.0, "RPBE": 4.89, "range": "1.89 eV, 52% of their mean size (0.51 eV without RPBE)", "signs": "agree"}, "desorption": {"about": "Whole, by detailed balance with an ideal gas, assuming that every collision sticks with no barrier, on 15 sites a nm². It may react sooner. The adsorbate's atoms vibrate harmonically on a rigid slab, with imaginary modes and those under 50 cm⁻¹ raised to that, which understates the entropy of what is loosely bound.", "°C": [200, 300, 400], "rev-vdW-DF2_zero_point_change_on_adsorbing_eV": 0.07, "free_energy_of_adsorption_at_10_Pa_eV": {"rev-vdW-DF2": [-0.03, 0.25, 0.52], "r²SCAN+rVV10": [-0.22, 0.06, 0.33], "optB88-vdW": [-0.08, 0.2, 0.48]}, "log10_rate_constant_per_s": {"rev-vdW-DF2": [3.6, 6.1, 7.8], "r²SCAN+rVV10": [1.6, 4.4, 6.4], "optB88-vdW": [3.1, 5.7, 7.5], "range": [2.0, 1.7, 1.4]}, "unbound_at_this_structure_or_too_weakly_bound_for_a_rate_in": ["RPBE"]}, "in_rev-vdW-DF2": {"bonded": "N to 1 Si", "bonds_to_the_slab_Å": {"N5–Si(s)": [1.9]}, "own_bonds_Å": {"C1–N5": 1.47, "N5–C6": 1.34, "C6–C7": 1.5, "C6–N11": 1.33, "N11–C13": 1.45}, "bader_charge_e": -0.1, "bader_charges_e": {"C1": 0.31, "N5": -1.36, "C6": 1.06, "C7": 0.02, "N11": -1.15, "C13": 0.35}, "work_function_eV": {"clean": 4.74, "with_it": 3.07}, "largest_move_of_a_slab_atom_Å": 0.1, "wavenumbers_cm-1": "37 53 81 88 109 130 154 170 207 224 278 310 381 506 516 599 655 805 965 1011 1035 1081 1088 1103 1135 1173 1351 1374 1386 1412 1414 1424 1433 1438 1448 1461 1474 1594 2925 2934 2965 2994 2997 3010 3016 3025 3068 3075", "structure_Å": "C1 0.00 0.00 2.48; H2 -0.65 0.15 3.35; H3 -0.35 0.68 1.69; H4 1.03 0.28 2.73; N5 -0.09 -1.38 1.99; C6 0.10 -2.35 2.89; C7 0.64 -2.04 4.25; H8 1.55 -1.43 4.16; H9 0.87 -2.94 4.81; H10 -0.09 -1.45 4.83; N11 -0.19 -3.62 2.59; H12 -0.53 -3.79 1.63; C13 0.13 -4.81 3.36; H14 -0.42 -4.83 4.32; H15 -0.20 -5.67 2.76; H16 1.21 -4.90 3.54; Si(s) -0.20 -1.54 0.10"}, "run_times": ["a search for a fragment's poses with the learned potential PET-MAD (124 atoms): 1,367 s on 16 vCPUs (AMD EPYC).", "relaxations with a learned potential, and not DFT (124 atoms): 27 s on one shared H100.", "rev-vdW-DF2 relaxation of a slab, 4 runs (108 to 124 atoms): 33 to 386 s each on 16 vCPUs (AMD EPYC, Intel Xeon).", "rev-vdW-DF2 single point on a slab, with a search for lower electronic states, 3 runs (108 to 124 atoms): 26 to 425 s each on 16 vCPUs (AMD EPYC).", "r²SCAN+rVV10 single point on a slab, with a search for lower electronic states, 2 runs (108 to 124 atoms): 154 to 1,225 s each on 16 vCPUs (AMD EPYC, Intel Xeon).", "optB88-vdW single point on a slab, with a search for lower electronic states, 2 runs (108 to 124 atoms): 47 to 65 s each on 16 vCPUs (AMD EPYC).", "RPBE single point on a slab, with a search for lower electronic states, 2 runs (108 to 124 atoms): 34 to 226 s each on 16 vCPUs (AMD EPYC, Intel Xeon).", "rev-vdW-DF2 force constants of an adsorbate by finite differences in the DFT code, 3 runs (124 atoms): 556 to 1,629 s each on 16 vCPUs (AMD EPYC, Intel Xeon)."]}